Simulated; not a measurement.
{"material": "amorphous Ge₃₉Sb₁₉Te₂₂Se₂₀", "nominal_atomic_percent": {"Ge": 39.0, "Sb": 19.0, "Se": 20.0, "Te": 22.0}, "how_its_cells_were_made": "A learned potential (a NEP) cooled 6 melts of about 100 atoms (starting temperature 1200 K) at 0.7 K/ps, under 0.3 GPa, and another, PET-MAD, annealed them. VASP, in r²SCAN+rVV10 without spin, then relaxed each glass's atoms and volume at 0 K. The melts were cooled under a load, which was chosen to bring six trial glasses near their measured densities. So fast a quench leaves more disorder than a real glass has, and the composition may really crystallise or unmix.", "cell": "Number 3 of 6. One cell's values scatter about the glass's.", "atoms_in_the_cell": {"Ge": 37, "Sb": 18, "Se": 19, "Te": 21}, "structure": {"method": "A learned potential's quench, last relaxed in r²SCAN+rVV10 by our DFT code.", "cubic_cell_side_angstrom": 14.115, "positions_angstrom": {"Ge": [[6.47, 0.01, 6.67], [10.51, 3.11, 4.85], [13.85, 4.62, 11.94], [5.37, 11.99, 13.66], [4.4, 6.91, 11.74], [7.24, 5.1, 13.3], [12.62, 9.26, 10.23], [12.47, 12.24, 12.67], [9.35, 8.04, 0.95], [10.94, 11.79, 0.43], [10.32, 5.66, 10.49], [3.06, 8.48, 5.12], [11.68, 5.42, 12.66], [13.52, 9.76, 7.79], [0.94, 13.6, 7.02], [12.8, 6.04, 6.99], [3.05, 9.33, 1.29], [3.63, 11.49, 10.67], [10.72, 5.19, 8.06], [5.32, 3.98, 2.22], [9.98, 11.04, 6.33], [7.71, 7.94, 8.43], [5.67, 14.03, 12.21], [2.03, 12.31, 12.51], [1.41, 1.64, 10.13], [5.3, 1.89, 3.64], [7.03, 1.23, 9.27], [5.07, 12.7, 8.87], [0.36, 4.92, 8.53], [1.89, 9.61, 7.32], [1.21, 0.59, 12.47], [1.69, 5.91, 0.62], [12.35, 13.72, 8.92], [8.91, 5.55, 0.92], [8.19, 4.57, 11.13], [1.89, 4.1, 13.07], [9.53, 0.12, 4.15]], "Sb": [[1.05, 2.64, 4.21], [0.88, 2.31, 7.13], [2.13, 5.29, 4.78], [12.13, 10.8, 2.7], [6.15, 8.9, 2.02], [5.35, 3.32, 13.73], [3.63, 6.12, 2.51], [4.3, 1.05, 9.97], [7.66, 7.94, 4.42], [12.57, 0.85, 1.92], [7.49, 1.39, 13.61], [3.94, 4.4, 10.89], [7.31, 11.4, 1.3], [6.63, 12.48, 4.4], [2.99, 5.95, 8.51], [4.67, 8.2, 9.39], [4.54, 4.86, 6.34], [13.55, 6.99, 1.84]], "Se": [[2.35, 9.51, 9.82], [0.2, 10.78, 12.65], [10.24, 14.0, 1.13], [6.39, 7.31, 13.03], [5.13, 7.63, 6.05], [6.78, 2.18, 5.51], [8.57, 2.18, 11.29], [5.25, 10.25, 12.01], [11.9, 0.95, 4.54], [9.87, 11.72, 3.88], [0.7, 9.18, 2.33], [3.11, 11.93, 0.56], [12.67, 8.26, 6.09], [7.14, 13.09, 10.45], [0.25, 6.48, 10.48], [12.92, 0.43, 12.75], [13.87, 12.8, 2.36], [0.71, 13.34, 9.49], [6.39, 0.14, 2.41]], "Te": [[6.38, 4.87, 9.29], [7.67, 4.82, 3.09], [8.92, 10.9, 13.17], [8.6, 6.0, 6.78], [4.43, 10.62, 3.7], [12.65, 4.8, 4.7], [10.38, 7.99, 3.39], [9.19, 13.6, 6.94], [12.81, 12.11, 6.64], [11.83, 7.88, 13.71], [1.78, 1.98, 0.51], [9.88, 8.25, 10.17], [3.67, 2.07, 7.17], [10.89, 3.87, 0.47], [12.87, 3.01, 10.13], [7.46, 10.04, 6.51], [2.31, 7.94, 13.1], [2.88, 11.93, 6.52], [10.54, 2.67, 7.54], [3.07, 0.62, 3.83], [11.21, 11.69, 10.38]]}}, "density": {"method": "The volume that VASP's r²SCAN+rVV10 gave after the learned potential's quench.", "known_error": "It was about 4% under the measured density in 32 chalcogenide glasses and films.", "g_per_cm3": 5.35}, "thermal_conductivity": {"method": "Calculated by the harmonic theory of Allen and Feldman, in r²SCAN+rVV10 without spin, by our plane-wave PAW DFT code. That relaxed the cell's atoms again at its volume, to 0.003 eV/Å, and found its force constants by perturbation theory, at 300 eV and Γ. They were interpolated to 4×4×4 wavevectors. The long-ranged forces of the Born charges are left out in this cell, and the levels there are smeared by 0.05 eV. A mode's diffusivity sums its couplings to the others by the heat flux, and we gave that sum's delta function a Gaussian's standard deviation of 0.38 meV, which is four spacings of the lower half of the modes. The modes have Bose–Einstein statistics, and the structure is frozen at every temperature. Anharmonicity, the long free paths of sound waves, any electrons' heat and a film's interfaces are left out.", "known_error": "It usually reads low, and it failed its check on changes. For about 35 chalcogenide glasses and films at room temperature, it gave a median of about 0.75 of the measured value, and 0.6 to 1.15 for eight in ten. Most bulk selenides read about 0.7, as did Ge₂Sb₂Te₅, the best-measured film, while one laboratory's films and two Te-rich glasses mostly read high. It followed the changes among bulk Ge–Ga–Se glasses, but among like tellurides it did worse than assuming none. Other temperatures are unchecked, and many such glasses soften or crystallise below 600 K.", "at_300_k_w_per_m_k": 0.172, "along_x_y_and_z_at_300_k_w_per_m_k": [0.167, 0.17, 0.178], "by_temperature_w_per_m_k": {"100 K": 0.159, "150 K": 0.167, "200 K": 0.169, "250 K": 0.171, "300 K": 0.172, "400 K": 0.172, "500 K": 0.173, "600 K": 0.173}, "notes_on_the_results": {"cautions": ["Its response to a field was very uneven, or off by over 10% by the program's estimate, so it was run again without the field."]}}, "run_times": ["r²SCAN+rVV10 relaxation, perturbation theory with a field and Allen–Feldman sums in our DFT code (95 atoms): 992 s on 16 vCPUs (AMD EPYC).", "r²SCAN+rVV10 relaxation, perturbation theory and Allen–Feldman sums in our DFT code (95 atoms): 885 s on 16 vCPUs (AMD EPYC)."]}